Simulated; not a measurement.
{"formula": "Ag5Bi2Br12", "space_group": "P-1", "property": "electric field gradients and quadrupole couplings", "method": {"name": "r²SCAN+rVV10", "program": "dft", "known_error": "In our tests on 74 crystals, 83 quadrupole couplings of various elements lay typically 10% from the measured ones, and within 25% four times in five, though small ones can be far off."}, "notes": ["The gradients are for atoms at rest. Vzz is the tensor's principal value of largest size. A coupling is the size of eQVzz/h, for the isotope's tabulated quadrupole moment Q (Stone, IAEA, INDC(NDS)-0833, 2021, and for Bi arXiv:2503.19488). A site's number counts its element's sites in the structure's order. The gradients are calculated with harder PAW data than usual, which can change the gradients at elements other than Bi by about a tenth.", "Spin–orbit coupling is left out, which can move the gradients at and beside Bi. In our tests it moved some heavy elements' by next to nothing, and Bi's in Bi₂Se₃ by over half."], "caution": "The crystal's structure or ground state is in some doubt; see the notes after the results.", "structure": {"cell": {"a": 7.47, "b": 8.018, "c": 9.727, "alpha": 89.83, "beta": 100.54, "gamma": 105.81}, "sites": [["Ag", "1a", 0, 0, 0], ["Ag", "2i", 0.3499, 0.584, 0.8447], ["Ag", "2i", 0.3923, 0.0907, 0.8354], ["Bi", "2i", 0.0043, 0.2549, 0.5005], ["Br", "2i", 0.0812, 0.5226, 0.3044], ["Br", "2i", 0.0952, 1.0235, 0.3144], ["Br", "2i", 0.2448, 0.8097, 0.0088], ["Br", "2i", 0.2732, 0.3051, 0.0145], ["Br", "2i", 0.3882, 0.3518, 0.6453], ["Br", "2i", 0.3808, 0.8378, 0.6412]], "relaxed_in": "r²SCAN+rVV10", "starting_structure": "a calculated one from the Alexandria database"}, "values": {"sites": {"Ag1": {"Vzz_1e21_V_per_m2": -1.8, "asymmetry": 0.66}, "Ag2": {"Vzz_1e21_V_per_m2": 1.74, "asymmetry": 0.61}, "Ag3": {"Vzz_1e21_V_per_m2": 4.51, "asymmetry": 0.23}, "Bi": {"Vzz_1e21_V_per_m2": -17.4, "asymmetry": 0.36, "Vzz_axis": "towards a neighbouring Br", "isotope": "209Bi", "quadrupole_coupling_size_MHz": 177, "highest_NQR_line_MHz": 29.2}, "Br1": {"Vzz_1e21_V_per_m2": -22.1, "asymmetry": 0.31, "isotope": "79Br", "quadrupole_coupling_size_MHz": 165, "highest_NQR_line_MHz": 83.8}, "Br2": {"Vzz_1e21_V_per_m2": -23.0, "asymmetry": 0.32, "isotope": "79Br", "quadrupole_coupling_size_MHz": 172, "highest_NQR_line_MHz": 87.3}, "Br3": {"Vzz_1e21_V_per_m2": 26.2, "asymmetry": 0.25, "isotope": "79Br", "quadrupole_coupling_size_MHz": 195, "highest_NQR_line_MHz": 98.6}, "Br4": {"Vzz_1e21_V_per_m2": 26.1, "asymmetry": 0.21, "isotope": "79Br", "quadrupole_coupling_size_MHz": 195, "highest_NQR_line_MHz": 98.1}, "Br5": {"Vzz_1e21_V_per_m2": 15.0, "asymmetry": 0.66, "isotope": "79Br", "quadrupole_coupling_size_MHz": 112, "highest_NQR_line_MHz": 59.8}, "Br6": {"Vzz_1e21_V_per_m2": 15.3, "asymmetry": 0.5, "isotope": "79Br", "quadrupole_coupling_size_MHz": 114, "highest_NQR_line_MHz": 59.4}}}, "ground_state": {"method": "r²SCAN+rVV10", "program": "dft", "energy_above_hull_meV_per_atom": 25, "magnetic_order": "none"}, "notes_on_the_results": {"notes": ["By Löwdin's projections, Bi's p orbital along the axis of Vzz holds 0.71 electrons, and the two across it 0.67 each on average. These counts move charge from anions to cations, so they compare only between sites with like neighbours, and to about 0.03 electron. In our tests an imbalance of under 0.2 electron followed the gradient poorly.", "At Ag1, Ag2, Ag3, Br1, Br2, Br3, Br4, Br5 and Br6, a coarser mesh of k-points may change the gradient by up to a quarter, or by 0.04 × 10²¹ V/m² where it is small.", "The remaining notes are on the crystal's structure and ground state.", "The crystal's relaxation moved far from the starting structure.", "In our runs, under 1% of the halogen-rich crystals that began from a measured structure were metals without moments. So the real crystal may distort, split its valences or take moments, and have a gap, though HSE06 seldom opened one in such a metal's own structure."]}, "run_times": {"this_property": ["r²SCAN+rVV10 single point with electric field gradients, 2 runs (19 atoms, 800 eV cutoff): 2.7 min (168 k-points) and 11 min (350 k-points) on 16 vCPUs (Intel Xeon).", "r²SCAN+rVV10 single point (19 atoms, 168 k-points): 74 s on 16 vCPUs (Intel Xeon).", "Together these used 3.9 vCPU-hours."]}}